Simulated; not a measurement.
{"formula": "NaPr4N2I7", "space_group": "Pna2_1", "property": "relaxed structure and formation energy", "method": {"name": "r²SCAN+rVV10", "program": "our DFT code"}, "notes": ["The values with spin–orbit coupling rest on a further run, with no atom moved. All the others leave it out. In our tests on six compounds, our DFT code and VASP differed by 0.01 eV per atom on average in the coupling's effect on the formation energy.", "The hull is built from a list of measured and predicted phases of these elements, in the same method. Most of those were relaxed by a learned potential and then loosely by DFT, which in a few left the potential's cell as it was.", "A label such as Pr1 counts that element's sites, in the structure's order.", "Our list of phases has no other structure of this formula, so none was compared.", "Pr is calculated as trivalent, with its 4f electrons held in the core, so their moment and levels are left out. Its PAW file is pslibrary's, regenerated with an added f projector that was set by agreement with VASP.", "Holding 4f in the core leaves false steps in formation energy from one lanthanide to the next. The energy above the hull mostly cancels these steps. A frozen 4f shell overstates the lanthanides' contraction. In our r²SCAN tests against measured cells, insulators' volumes were typically 2% too large with Pr or Nd and 1 to 2% too small with Dy to Tm, against 0.5% too large with Y, La or Lu.", "The gap in r²SCAN+rVV10 is usually too narrow, but the 4f levels that are left out, above all Pr's and Tb's, can really lie inside a wide gap, and make the real one narrower still.", "With spin–orbit coupling a gap in r²SCAN+rVV10 is usually too narrow, so it needn't be nearer the real one than the gap without.", "Its values with spin–orbit coupling are our DFT code's without it, plus the changes that VASP finds in r²SCAN, since our DFT code can't add it with our PAW files that hold 4f electrons in the core."], "values": {"formation_energy_eV_per_atom": -1.706, "energy_above_hull_meV_per_atom": 0, "band_gap_eV": 2.98, "gap_is_direct": false, "least_direct_gap_eV": 2.99, "density_g_per_cm3": 5.41, "volume_Å3_per_atom": 32.94, "magnetic_order_without_4f_moments": "none", "formation_energy_with_spin_orbit_eV_per_atom": -1.689, "band_gap_with_spin_orbit_eV": 2.82, "least_direct_gap_with_spin_orbit_eV": 2.83, "dimensions_of_bonding": 3, "is_polar": true, "nearest_neighbours_Å": {"Pr–N": 2.32, "Na–I": 3.02, "Pr–I": 3.13}, "neighbours": {"Na": "6 I at 3.02 to 3.29 Å", "Pr1": "2 N at 2.35 and 2.37 Å (80° apart), 6 I at 3.22 to 3.85 Å and 1 Pr at 3.57 Å [1 more I at 4.42 Å]", "Pr2": "2 N at 2.35 and 2.36 Å (80° apart), 7 I at 3.21 to 4.20 Å and 5 Pr at 3.57 to 4.03 Å [1 more I at 4.91 Å]", "Pr3": "2 N at 2.32 and 2.34 Å (81° apart), 6 I (4 at 3.15 to 3.44 and 2 at 4.09 to 4.14 Å) and 5 Pr at 3.57 to 3.99 Å [1 more I at 4.87 Å]", "Pr4": "2 N at 2.33 and 2.34 Å (81° apart), 5 I (4 at 3.13 to 3.38 and 1 at 3.98 Å) and 5 Pr at 3.57 to 3.99 Å [1 more I at 4.32 Å]", "N1 and N2": "4 Pr at 2.32 to 2.37 Å", "I1, I2 and I3": "1 Na at 3.02 to 3.12 Å and 2 Pr at 3.13 to 3.37 Å", "I4 and I6": "1 Na at 3.03 to 3.28 Å and 4 Pr at 3.24 to 3.98 Å", "I5": "4 Pr at 3.32 to 3.89 Å", "I7": "4 Pr (2 at 3.25 to 3.38 and 2 at 4.09 to 4.12 Å) and 1 Na at 3.29 Å"}, "lowest_mixture_of_other_formulas": [{"formula": "Pr2NI3", "space_group": "P-1", "share_of_atoms": 0.857, "formation_energy_eV_per_atom": -1.723, "structure_is_by_analogy": true}, {"formula": "NaI", "space_group": "Fm-3m", "share_of_atoms": 0.143, "formation_energy_eV_per_atom": -1.472, "structure_is_from": "the Materials Project"}], "energy_above_that_mixture_meV_per_atom": -19}, "structure": {"cell": {"a": 14.022, "b": 10.85, "c": 12.126}, "sites": [["Na", "4a", 0.0972, 0.0534, 0], ["Pr", "4a", 0.0861, 0.3722, 0.3295], ["Pr", "4a", 0.0876, 0.6234, 0.565], ["Pr", "4a", 0.0911, 0.3922, 0.8098], ["Pr", "4a", 0.1033, 0.5942, 0.0735], ["N", "4a", 0.0033, 0.4883, 0.1947], ["N", "4a", 0.0042, 0.4978, 0.9443], ["I", "4a", 0.0157, 0.8554, 0.7064], ["I", "4a", 0.0298, 0.178, 0.5364], ["I", "4a", 0.053, 0.8241, 0.3586], ["I", "4a", 0.2078, 0.3145, 0.0495], ["I", "4a", 0.229, 0.638, 0.8407], ["I", "4a", 0.239, 0.399, 0.5865], ["I", "4a", 0.255, 0.5726, 0.2896]], "relaxed_in": "r²SCAN+rVV10", "before_relaxation": {"source": "a calculated one from the Materials Project", "space_group": "Pna2_1", "cell": {"a": 14.515, "b": 11.237, "c": 12.196}, "sites": [["Na", "4a", 0.0968, 0.0498, 0], ["Pr", "4a", 0.0822, 0.3764, 0.3256], ["Pr", "4a", 0.0848, 0.623, 0.5596], ["Pr", "4a", 0.0871, 0.3962, 0.8027], ["Pr", "4a", 0.1014, 0.5832, 0.0664], ["N", "4a", 0.0031, 0.4847, 0.1889], ["N", "4a", 0.0032, 0.4945, 0.9381], ["I", "4a", 0.0155, 0.8479, 0.7037], ["I", "4a", 0.0224, 0.1896, 0.534], ["I", "4a", 0.0466, 0.8193, 0.3585], ["I", "4a", 0.2045, 0.3117, 0.0383], ["I", "4a", 0.2254, 0.6291, 0.8385], ["I", "4a", 0.2307, 0.4061, 0.5763], ["I", "4a", 0.246, 0.5661, 0.2803]]}}, "notes_on_the_results": {"notes": ["DFT reaches this structure both by itself and after a learned potential has taken the relaxation's first steps. No distortion of lower symmetry was looked for, except any that an order of spins or orbitals brings, so the crystal may be unstable against one.", "Through its 6 I, Na shares faces with 3 Pr, edges with 3 Pr, and corners with 5 Pr. Through its 2 N and 5 to 7 I, each Pr shares faces with 0 to 2 Na and 3 to 5 Pr, edges with 0 to 2 Na and 2 to 5 Pr, and corners with 0 to 2 Na and 3 to 6 Pr.", "The formation energy is relative to bcc Na, double hcp Pr, N₂ molecules and solid I₂.", "The relaxed crystal is itself among the listed phases, one from the Materials Project, and the Materials Project or the COD lists a sample in its space group.", "No moments survive from a start with parallel spins.", "The band gap is indirect, from Γ to a point near k = (0, 0.33, 0). At their nearest, the two edges' k-points lie 0.19 Å⁻¹ apart. The least direct gap lies at Γ. Here k is in the reciprocal axes of the conventional cell.", "In VASP's r²SCAN, the gap with spin–orbit coupling is 2.85 eV, against 3.01 eV without it. Its band edges weren't searched for again with spin–orbit coupling, so its gap with that may be too wide."], "on_the_method": {"known_error": "On compounds with a large volume per atom in our tests, it missed measured formation enthalpies by 0.06 eV per atom and volumes by 1.7% on average. Its competing phases and elements may have used any of our builds. Put on one zero, their energies agreed within 0.13 meV per atom in nine of ten, but about one magnetic run in fifty ended in another state."}}, "run_times": {"relaxation_and_ground_state": ["The learned potential PET-OMat, first guess at the structure, which DFT may not use (56 atoms): 16 s on 4 vCPUs (Intel Xeon).", "Our DFT code, r²SCAN+rVV10 single point, 3 runs (56 atoms): from 40 s to 79 s (both of those: 4 k-points, spin-polarised) on 16 vCPUs (Intel Xeon), summing to 3.2 min.", "Our DFT code, r²SCAN+rVV10 relaxation, 2 runs (56 atoms, 4 k-points): 75 s (8 steps) and 1.8 min (6 steps) on 16 vCPUs (Intel Xeon).", "Our DFT code, r²SCAN+rVV10 single point with band energies, 2 runs (56 atoms, 8 k-points): 2.4 min (bands at 26 k-points) and 5.8 min (bands at 43 k-points) on 16 vCPUs (Intel Xeon)."]}}